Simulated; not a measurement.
{"material": "amorphous B₀.₈Hf₀.₂O₁.₃₇N₀.₁₅ on GaN", "family": "amorphous insulators on GaN and silicon carbide", "design": {"channel": "GaN", "host": "B", "guest": "Hf", "share": 0.2, "nitrogen": 0.1}, "what": "one periodic stack of amorphous B₀.₈Hf₀.₂O₁.₃₇N₀.₁₅ and GaN(0001), with two interfaces", "formula": "Ga120Hf10B40H18N128O77", "method": "Quenched from the melt with the learned potential PET-MAD, and partly relaxed in r²SCAN with the channel's inner planes held. The barriers use this stack's line-up, HSE06 edges for the channel, and dielectric-dependent PBE0 edges for the vibrating glass. The channel is two mirrored halves, whose backs are capped with hydrogen and face each other across a gap.", "check_against_measurements": {"summary": "Barriers for holes were compared with 18 photoemission values from three groups, mostly of simple oxides on GaN. A change of insulator within one group's values was 0.63 eV off, against 1.03 eV for predicting no change, but among the metal oxides alone it was hardly better than predicting no change. Barriers for electrons failed the same check (1.6 eV off, no better than no change), and oxynitrides, the interface's own dipole and the other properties are unchecked.", "properties": {"barrier for holes": {"bar": "missed, with an error in a change of 0.63 eV, where 0.5 was allowed and predicting no change gives 1.03", "least_change_taken_as_resolved": "0.65 eV"}}, "failed": {"barrier for electrons": "an error in a change of 1.63 eV, against a bar of 0.50 and 1.60 for predicting no change"}}, "known_limit": "Against 12 measured cases on GaN and SiC, ten of this method's conduction edges were within about 0.8 eV, as often high as low. MgO's was about 3 eV too low, and that of an oxide of Al and Ti 1.5 eV too high. So a change in the barrier for electrons between insulators was no better than predicting none.", "caveats": ["By our own rule, a cell is partly crystallised if its cations' strongest Bragg peak is over half a perfect crystal's. Glassy ones have 0.15 to 0.4 of it, and some lie between.", "The hybrid's gaps of these glasses can miss those of real films by about 2 eV either way. Silica's is 9.9 eV against a measured 8.9 (Afanas'ev and Stesmans, 2000), and MgO's barriers on GaN are 2.3 eV for holes and 0.1 for electrons, against a measured 1.2 and 2.8 (Supardan and colleagues, 2019)."], "quench_ps": 13.8, "partly_crystallised": false, "strongest_bragg_peak_of_the_cations": 0.183, "barriers_ev": {"electrons": 3.264, "holes": 1.572}, "r2scan_gap_at_one_k_point_ev": 1.635, "largest_force_left_ev_angstrom": 0.087, "structure_from_learned_potential": {"lattice_angstrom": [[9.567, 5.524, 0.0], [-9.567, 5.524, 0.0], [0.0, 0.0, 46.655]], "sites_fractional": [["Ga", 0.996, 0.4918, 0.6018], ["Ga", 0.1683, 0.8319, 0.5986], ["Ga", 0.0007, 0.0021, 0.6015], ["Ga", 0.1668, 0.3319, 0.5996], ["Ga", 0.3461, 0.658, 0.6069], ["Ga", 0.3308, 0.1663, 0.602], ["Ga", 0.5062, 0.4987, 0.596], ["Ga", 0.6747, 0.8343, 0.6012], ["Ga", 0.4963, 0.9975, 0.5993], ["Ga", 0.6632, 0.3346, 0.6002], ["Ga", 0.8433, 0.671, 0.6029], ["Ga", 0.8263, 0.1623, 0.6039], ["N", 0.1722, 0.6609, 0.5911], ["N", 0.3322, 0.0008, 0.5867], ["N", 0.1664, 0.1647, 0.5872], ["N", 0.3368, 0.4988, 0.5866], ["N", 0.5015, 0.8309, 0.5895], ["N", 0.4966, 0.3279, 0.5862], ["N", 0.6767, 0.6693, 0.5858], ["N", 0.8337, 0.0022, 0.5879], ["N", 0.663, 0.1673, 0.5877], ["N", 0.8318, 0.5005, 0.5879], ["N", 0.0033, 0.8362, 0.5875], ["N", 0.995, 0.3255, 0.5879], ["Ga", 0.1682, 0.6647, 0.5469], ["Ga", 0.3334, 0.0011, 0.5451], ["Ga", 0.1667, 0.1661, 0.5457], ["Ga", 0.3331, 0.5005, 0.5453], ["Ga", 0.4997, 0.8317, 0.5465], ["Ga", 0.4992, 0.3317, 0.5448], ["Ga", 0.6694, 0.6681, 0.5449], ["Ga", 0.8333, 0.0008, 0.5461], ["Ga", 0.667, 0.1671, 0.5457], ["Ga", 0.8329, 0.5008, 0.5459], ["Ga", 0.9994, 0.8337, 0.5456], ["Ga", 0.9985, 0.3314, 0.5461], ["N", 0.0, 0.5, 0.532], ["N", 0.1667, 0.8333, 0.532], ["N", 0.0, 0.0, 0.532], ["N", 0.1667, 0.3333, 0.532], ["N", 0.3333, 0.6667, 0.532], ["N", 0.3333, 0.1667, 0.532], ["N", 0.5, 0.5, 0.532], ["N", 0.6667, 0.8333, 0.532], ["N", 0.5, 0.0, 0.532], ["N", 0.6667, 0.3333, 0.532], ["N", 0.8333, 0.6667, 0.532], ["N", 0.8333, 0.1667, 0.532], ["Ga", 0.0, 0.5, 0.49], ["Ga", 0.1667, 0.8333, 0.49], ["Ga", 0.0, 0.0, 0.49], ["Ga", 0.1667, 0.3333, 0.49], ["Ga", 0.3333, 0.6667, 0.49], ["Ga", 0.3333, 0.1667, 0.49], ["Ga", 0.5, 0.5, 0.49], ["Ga", 0.6667, 0.8333, 0.49], ["Ga", 0.5, 0.0, 0.49], ["Ga", 0.6667, 0.3333, 0.49], ["Ga", 0.8333, 0.6667, 0.49], ["Ga", 0.8333, 0.1667, 0.49], ["N", 0.1667, 0.6667, 0.4763], ["N", 0.3333, 1.0, 0.4763], ["N", 0.1667, 0.1667, 0.4763], ["N", 0.3333, 0.5, 0.4763], ["N", 0.5, 0.8333, 0.4763], ["N", 0.5, 0.3333, 0.4763], ["N", 0.6667, 0.6667, 0.4763], ["N", 0.8333, 1.0, 0.4763], ["N", 0.6667, 0.1667, 0.4763], ["N", 0.8333, 0.5, 0.4763], ["N", 0.0, 0.8333, 0.4763], ["N", 1.0, 0.3333, 0.4763], ["Ga", 0.1667, 0.6667, 0.4344], ["Ga", 0.3333, 1.0, 0.4344], ["Ga", 0.1667, 0.1667, 0.4344], ["Ga", 0.3333, 0.5, 0.4344], ["Ga", 0.5, 0.8333, 0.4344], ["Ga", 0.5, 0.3333, 0.4344], ["Ga", 0.6667, 0.6667, 0.4344], ["Ga", 0.8333, 1.0, 0.4344], ["Ga", 0.6667, 0.1667, 0.4344], ["Ga", 0.8333, 0.5, 0.4344], ["Ga", 0.0, 0.8333, 0.4344], ["Ga", 1.0, 0.3333, 0.4344], ["N", 0.0, 0.5, 0.4207], ["N", 0.1667, 0.8333, 0.4207], ["N", 0.0, 0.0, 0.4207], ["N", 0.1667, 0.3333, 0.4207], ["N", 0.3333, 0.6667, 0.4207], ["N", 0.3333, 0.1667, 0.4207], ["N", 0.5, 0.5, 0.4207], ["N", 0.6667, 0.8333, 0.4207], ["N", 0.5, 0.0, 0.4207], ["N", 0.6667, 0.3333, 0.4207], ["N", 0.8333, 0.6667, 0.4207], ["N", 0.8333, 0.1667, 0.4207], ["Ga", 0.0, 0.5, 0.3787], ["Ga", 0.1667, 0.8333, 0.3787], ["Ga", 0.0, 0.0, 0.3787], ["Ga", 0.1667, 0.3333, 0.3787], ["Ga", 0.3333, 0.6667, 0.3787], ["Ga", 0.3333, 0.1667, 0.3787], ["Ga", 0.5, 0.5, 0.3787], ["Ga", 0.6667, 0.8333, 0.3787], ["Ga", 0.5, 0.0, 0.3787], ["Ga", 0.6667, 0.3333, 0.3787], ["Ga", 0.8333, 0.6667, 0.3787], ["Ga", 0.8333, 0.1667, 0.3787], ["N", 0.1667, 0.6667, 0.365], ["N", 0.3333, 1.0, 0.365], ["N", 0.1667, 0.1667, 0.365], ["N", 0.3333, 0.5, 0.365], ["N", 0.5, 0.8333, 0.365], ["N", 0.5, 0.3333, 0.365], ["N", 0.6667, 0.6667, 0.365], ["N", 0.8333, 1.0, 0.365], ["N", 0.6667, 0.1667, 0.365], ["N", 0.8333, 0.5, 0.365], ["N", 0.0, 0.8333, 0.365], ["N", 1.0, 0.3333, 0.365], ["H", 0.3333, 1.0, 0.3431], ["H", 0.1667, 0.1667, 0.3431], ["H", 0.3333, 0.5, 0.3431], ["H", 0.5, 0.8333, 0.3431], ["H", 0.6667, 0.6667, 0.3431], ["H", 0.6667, 0.1667, 0.3431], ["H", 0.8333, 0.5, 0.3431], ["H", 0.0, 0.8333, 0.3431], ["H", 1.0, 0.3333, 0.3431], ["Ga", 0.9991, 0.4997, 0.0017], ["Ga", 0.1712, 0.8361, 0.002], ["Ga", 0.9955, 0.9917, 0.0028], ["Ga", 0.169, 0.3301, 0.0026], ["Ga", 0.3242, 0.6574, 0.9975], ["Ga", 0.3285, 0.1676, 0.0001], ["Ga", 0.507, 0.5167, 0.9995], ["Ga", 0.665, 0.8314, 0.001], ["Ga", 0.4956, 0.9941, 0.0003], ["Ga", 0.665, 0.3294, 0.9999], ["Ga", 0.8384, 0.6622, 0.9992], ["Ga", 0.8336, 0.1613, 0.9995], ["N", 0.1661, 0.667, 0.0141], ["N", 0.3359, 0.0059, 0.0144], ["N", 0.162, 0.1605, 0.0155], ["N", 0.3347, 0.5002, 0.0139], ["N", 0.4936, 0.8245, 0.0127], ["N", 0.4985, 0.3387, 0.011], ["N", 0.6776, 0.6712, 0.0144], ["N", 0.8307, 0.9969, 0.0147], ["N", 0.665, 0.1607, 0.0127], ["N", 0.831, 0.4934, 0.0148], ["N", 0.0016, 0.8268, 0.0148], ["N", 0.9994, 0.3305, 0.0131], ["Ga", 0.1672, 0.6669, 0.0558], ["Ga", 0.3339, 0.0012, 0.056], ["Ga", 0.1664, 0.1656, 0.0566], ["Ga", 0.3342, 0.5011, 0.0557], ["Ga", 0.4987, 0.8314, 0.0551], ["Ga", 0.4999, 0.3345, 0.0547], ["Ga", 0.6689, 0.6674, 0.0559], ["Ga", 0.8328, 0.9997, 0.0562], ["Ga", 0.6667, 0.1658, 0.0552], ["Ga", 0.8331, 0.4996, 0.0559], ["Ga", 0.9998, 0.8315, 0.0562], ["Ga", 0.9994, 0.3325, 0.0556], ["N", 0.0, 0.5, 0.0694], ["N", 0.1667, 0.8333, 0.0694], ["N", 0.0, 0.0, 0.0694], ["N", 0.1667, 0.3333, 0.0694], ["N", 0.3333, 0.6667, 0.0694], ["N", 0.3333, 0.1667, 0.0694], ["N", 0.5, 0.5, 0.0694], ["N", 0.6667, 0.8333, 0.0694], ["N", 0.5, 0.0, 0.0694], ["N", 0.6667, 0.3333, 0.0694], ["N", 0.8333, 0.6667, 0.0694], ["N", 0.8333, 0.1667, 0.0694], ["Ga", 0.0, 0.5, 0.1113], ["Ga", 0.1667, 0.8333, 0.1113], ["Ga", 0.0, 0.0, 0.1113], ["Ga", 0.1667, 0.3333, 0.1113], ["Ga", 0.3333, 0.6667, 0.1113], ["Ga", 0.3333, 0.1667, 0.1113], ["Ga", 0.5, 0.5, 0.1113], ["Ga", 0.6667, 0.8333, 0.1113], ["Ga", 0.5, 0.0, 0.1113], ["Ga", 0.6667, 0.3333, 0.1113], ["Ga", 0.8333, 0.6667, 0.1113], ["Ga", 0.8333, 0.1667, 0.1113], ["N", 0.1667, 0.6667, 0.1251], ["N", 0.3333, 1.0, 0.1251], ["N", 0.1667, 0.1667, 0.1251], ["N", 0.3333, 0.5, 0.1251], ["N", 0.5, 0.8333, 0.1251], ["N", 0.5, 0.3333, 0.1251], ["N", 0.6667, 0.6667, 0.1251], ["N", 0.8333, 1.0, 0.1251], ["N", 0.6667, 0.1667, 0.1251], ["N", 0.8333, 0.5, 0.1251], ["N", 0.0, 0.8333, 0.1251], ["N", 1.0, 0.3333, 0.1251], ["Ga", 0.1667, 0.6667, 0.167], ["Ga", 0.3333, 1.0, 0.167], ["Ga", 0.1667, 0.1667, 0.167], ["Ga", 0.3333, 0.5, 0.167], ["Ga", 0.5, 0.8333, 0.167], ["Ga", 0.5, 0.3333, 0.167], ["Ga", 0.6667, 0.6667, 0.167], ["Ga", 0.8333, 1.0, 0.167], ["Ga", 0.6667, 0.1667, 0.167], ["Ga", 0.8333, 0.5, 0.167], ["Ga", 0.0, 0.8333, 0.167], ["Ga", 1.0, 0.3333, 0.167], ["N", 0.0, 0.5, 0.1807], ["N", 0.1667, 0.8333, 0.1807], ["N", 0.0, 0.0, 0.1807], ["N", 0.1667, 0.3333, 0.1807], ["N", 0.3333, 0.6667, 0.1807], ["N", 0.3333, 0.1667, 0.1807], ["N", 0.5, 0.5, 0.1807], ["N", 0.6667, 0.8333, 0.1807], ["N", 0.5, 0.0, 0.1807], ["N", 0.6667, 0.3333, 0.1807], ["N", 0.8333, 0.6667, 0.1807], ["N", 0.8333, 0.1667, 0.1807], ["Ga", 0.0, 0.5, 0.2227], ["Ga", 0.1667, 0.8333, 0.2227], ["Ga", 0.0, 0.0, 0.2227], ["Ga", 0.1667, 0.3333, 0.2227], ["Ga", 0.3333, 0.6667, 0.2227], ["Ga", 0.3333, 0.1667, 0.2227], ["Ga", 0.5, 0.5, 0.2227], ["Ga", 0.6667, 0.8333, 0.2227], ["Ga", 0.5, 0.0, 0.2227], ["Ga", 0.6667, 0.3333, 0.2227], ["Ga", 0.8333, 0.6667, 0.2227], ["Ga", 0.8333, 0.1667, 0.2227], ["N", 0.1667, 0.6667, 0.2364], ["N", 0.3333, 1.0, 0.2364], ["N", 0.1667, 0.1667, 0.2364], ["N", 0.3333, 0.5, 0.2364], ["N", 0.5, 0.8333, 0.2364], ["N", 0.5, 0.3333, 0.2364], ["N", 0.6667, 0.6667, 0.2364], ["N", 0.8333, 1.0, 0.2364], ["N", 0.6667, 0.1667, 0.2364], ["N", 0.8333, 0.5, 0.2364], ["N", 0.0, 0.8333, 0.2364], ["N", 1.0, 0.3333, 0.2364], ["H", 0.3333, 1.0, 0.2583], ["H", 0.1667, 0.1667, 0.2583], ["H", 0.3333, 0.5, 0.2583], ["H", 0.5, 0.8333, 0.2583], ["H", 0.6667, 0.6667, 0.2583], ["H", 0.6667, 0.1667, 0.2583], ["H", 0.8333, 0.5, 0.2583], ["H", 0.0, 0.8333, 0.2583], ["H", 1.0, 0.3333, 0.2583], ["B", 0.6191, 0.7302, 0.9471], ["B", 0.9795, 0.9708, 0.6665], ["O", 0.109, 0.4366, 0.9246], ["O", 0.6136, 0.3209, 0.641], ["Hf", 0.9019, 0.5132, 0.6704], ["Hf", 0.9787, 0.2349, 0.9161], ["B", 0.2067, 0.949, 0.8166], ["B", 0.2025, 0.217, 0.9504], ["O", 0.6356, 0.884, 0.8366], ["B", 0.894, 0.3137, 0.7038], ["B", 0.9932, 0.98, 0.7539], ["O", 0.038, 0.2322, 0.8782], ["B", 0.4045, 0.1956, 0.8148], ["B", 0.559, 0.6523, 0.6417], ["Hf", 0.7047, 0.4335, 0.7986], ["O", 0.3653, 0.242, 0.749], ["O", 0.661, 0.4294, 0.8402], ["O", 0.9451, 0.0243, 0.8314], ["O", 0.708, 0.5071, 0.6717], ["O", 0.8417, 0.1283, 0.9598], ["O", 0.8551, 0.7849, 0.8186], ["B", 0.3297, 0.2547, 0.6629], ["B", 0.589, 0.3027, 0.8528], ["B", 0.4822, 0.7656, 0.7634], ["B", 0.937, 0.1412, 0.6904], ["O", 0.8825, 0.1879, 0.7118], ["O", 0.2851, 0.0108, 0.7328], ["O", 0.1904, 0.8622, 0.6396], ["B", 0.3386, 0.9144, 0.9481], ["O", 0.4577, 0.9556, 0.962], ["B", 0.2489, 0.382, 0.8096], ["O", 0.4793, 0.8537, 0.8936], ["B", 0.256, 0.1087, 0.7424], ["N", 0.2763, 0.3646, 0.7798], ["O", 0.0355, 0.7894, 0.8619], ["N", 0.4201, 0.6316, 0.6443], ["O", 0.9746, 0.9427, 0.965], ["O", 0.6835, 0.8727, 0.9585], ["B", 0.7153, 0.1439, 0.7962], ["O", 0.1839, 0.3122, 0.964], ["B", 0.2028, 0.6968, 0.6843], ["O", 0.7408, 0.1131, 0.64], ["O", 0.256, 0.9148, 0.84], ["O", 0.277, 0.1533, 0.9602], ["O", 0.9051, 0.0236, 0.7656], ["B", 0.8784, 0.887, 0.8388], ["B", 0.4292, 0.5179, 0.8476], ["O", 0.7058, 0.2604, 0.7929], ["O", 0.2164, 0.598, 0.668], ["Hf", 0.3829, 0.9159, 0.7205], ["O", 0.6788, 0.3252, 0.9609], ["B", 0.763, 0.2743, 0.8792], ["N", 0.4552, 0.3721, 0.6742], ["Hf", 0.9619, 0.2062, 0.8398], ["O", 0.2046, 0.2214, 0.6764], ["B", 0.3471, 0.5676, 0.7273], ["O", 0.6053, 0.0159, 0.8003], ["O", 0.3253, 0.9179, 0.9189], ["Hf", 0.1048, 0.9577, 0.9372], ["O", 0.5363, 0.7766, 0.7908], ["O", 0.6746, 0.7768, 0.6389], ["O", 0.2211, 0.6876, 0.7149], ["O", 0.8366, 0.6039, 0.7104], ["O", 0.1952, 0.3521, 0.6377], ["B", 0.3665, 0.3095, 0.7735], ["O", 0.0878, 0.855, 0.8031], ["O", 0.075, 0.6985, 0.6783], ["O", 0.3317, 0.1733, 0.6413], ["N", 0.8407, 0.8409, 0.8683], ["B", 0.3347, 0.5844, 0.6696], ["O", 0.0015, 0.4922, 0.9609], ["N", 0.5043, 0.618, 0.8646], ["O", 0.708, 0.5103, 0.7614], ["B", 0.114, 0.5473, 0.7302], ["Hf", 0.8197, 0.4654, 0.9383], ["O", 0.9034, 0.6187, 0.7988], ["Hf", 0.6294, 0.8121, 0.8773], ["O", 0.8442, 0.6242, 0.9612], ["B", 0.1329, 0.2699, 0.6604], ["O", 0.5929, 0.5532, 0.709], ["B", 0.7089, 0.5575, 0.6991], ["N", 0.6504, 0.7115, 0.9184], ["B", 0.0484, 0.7876, 0.6577], ["B", 0.5939, 0.8898, 0.8097], ["O", 0.7831, 0.3102, 0.6887], ["B", 0.7727, 0.0046, 0.9441], ["B", 0.1316, 0.515, 0.9484], ["O", 0.4639, 0.1998, 0.8404], ["O", 0.1251, 0.0859, 0.7474], ["B", 0.5808, 0.4234, 0.6552], ["O", 0.4557, 0.8655, 0.7533], ["O", 0.1244, 0.3575, 0.8195], ["O", 0.9348, 0.6849, 0.64], ["O", 0.3548, 0.4162, 0.83], ["O", 0.3171, 0.8447, 0.6779], ["O", 0.5381, 0.6317, 0.9663], ["O", 0.7253, 0.5284, 0.9075], ["B", 0.3575, 0.8506, 0.8963], ["O", 0.2546, 0.6065, 0.9606], ["O", 0.0335, 0.2771, 0.7634], ["B", 0.1744, 0.8242, 0.8613], ["O", 0.0001, 0.4508, 0.7065], ["O", 0.5421, 0.0547, 0.6986], ["O", 0.7983, 0.0192, 0.9159], ["O", 0.0378, 0.5793, 0.7497], ["O", 0.2065, 0.8721, 0.9616], ["O", 0.9494, 0.8431, 0.7516], ["B", 0.9485, 0.8186, 0.8796], ["B", 0.3197, 0.9046, 0.6519], ["N", 0.3736, 0.5395, 0.6968], ["O", 0.4553, 0.6554, 0.7452], ["Hf", 0.9041, 0.647, 0.7515], ["O", 0.9275, 0.0145, 0.6896], ["O", 0.2392, 0.7779, 0.8792], ["O", 0.125, 0.1531, 0.926], ["O", 0.4469, 0.9921, 0.6401], ["O", 0.9809, 0.0163, 0.6397], ["O", 0.9847, 0.8327, 0.9081], ["O", 0.6356, 0.2684, 0.877], ["O", 0.0048, 0.2419, 0.6698], ["O", 0.0262, 0.8812, 0.6736], ["O", 0.2844, 0.0821, 0.8052], ["Hf", 0.6268, 0.1579, 0.6631], ["B", 0.9509, 0.7534, 0.8089], ["O", 0.9315, 0.4305, 0.6378], ["B", 0.9342, 0.1531, 0.7736], ["N", 0.2061, 0.4866, 0.7401], ["B", 0.4675, 0.4826, 0.6935], ["B", 0.6884, 0.6181, 0.9123], ["O", 0.8341, 0.3117, 0.9055], ["O", 0.8518, 0.1621, 0.7961], ["B", 0.1712, 0.3748, 0.7596], ["O", 0.5749, 0.5285, 0.6349], ["O", 0.8145, 0.2425, 0.8555], ["O", 0.4623, 0.3104, 0.7955]]}, "structure_after_r2scan": {"lattice_angstrom": [[9.567, 5.524, 0.0], [-9.567, 5.524, 0.0], [0.0, 0.0, 46.655]], "sites_fractional": [["Ga", 0.997, 0.4943, 0.602], ["Ga", 0.1687, 0.8341, 0.5986], ["Ga", 0.0013, 0.0046, 0.6016], ["Ga", 0.1679, 0.334, 0.5997], ["Ga", 0.3474, 0.6605, 0.6066], ["Ga", 0.3317, 0.1686, 0.6021], ["Ga", 0.5069, 0.5008, 0.5966], ["Ga", 0.6751, 0.837, 0.601], ["Ga", 0.4973, 0.0005, 0.5994], ["Ga", 0.6645, 0.3371, 0.6005], ["Ga", 0.8434, 0.6733, 0.6031], ["Ga", 0.8271, 0.1644, 0.6041], ["N", 0.1733, 0.6634, 0.5909], ["N", 0.3328, 0.0031, 0.5866], ["N", 0.1673, 0.1668, 0.5872], ["N", 0.3378, 0.5005, 0.5865], ["N", 0.5025, 0.8339, 0.5892], ["N", 0.4979, 0.3305, 0.5863], ["N", 0.6769, 0.6715, 0.5858], ["N", 0.8345, 0.0044, 0.5878], ["N", 0.6639, 0.1698, 0.5878], ["N", 0.8329, 0.503, 0.5879], ["N", 0.0038, 0.8385, 0.5874], ["N", 0.9959, 0.3278, 0.588], ["Ga", 0.1683, 0.665, 0.5471], ["Ga", 0.3335, 0.0014, 0.5452], ["Ga", 0.1668, 0.1664, 0.5458], ["Ga", 0.3333, 0.5006, 0.5453], ["Ga", 0.4998, 0.8322, 0.5466], ["Ga", 0.4993, 0.332, 0.545], ["Ga", 0.6695, 0.6683, 0.545], ["Ga", 0.8334, 0.0011, 0.5461], ["Ga", 0.6671, 0.1675, 0.5459], ["Ga", 0.833, 0.5011, 0.5461], ["Ga", 0.9994, 0.834, 0.5457], ["Ga", 0.9985, 0.3316, 0.5462], ["N", 0.0, 0.5, 0.532], ["N", 0.1667, 0.8333, 0.532], ["N", 0.0, 0.0, 0.532], ["N", 0.1667, 0.3333, 0.532], ["N", 0.3333, 0.6667, 0.532], ["N", 0.3333, 0.1667, 0.532], ["N", 0.5, 0.5, 0.532], ["N", 0.6667, 0.8333, 0.532], ["N", 0.5, 0.0, 0.532], ["N", 0.6667, 0.3333, 0.532], ["N", 0.8333, 0.6667, 0.532], ["N", 0.8333, 0.1667, 0.532], ["Ga", 0.0, 0.5, 0.49], ["Ga", 0.1667, 0.8333, 0.49], ["Ga", 0.0, 0.0, 0.49], ["Ga", 0.1667, 0.3333, 0.49], ["Ga", 0.3333, 0.6667, 0.49], ["Ga", 0.3333, 0.1667, 0.49], ["Ga", 0.5, 0.5, 0.49], ["Ga", 0.6667, 0.8333, 0.49], ["Ga", 0.5, 0.0, 0.49], ["Ga", 0.6667, 0.3333, 0.49], ["Ga", 0.8333, 0.6667, 0.49], ["Ga", 0.8333, 0.1667, 0.49], ["N", 0.1667, 0.6667, 0.4763], ["N", 0.3333, 1.0, 0.4763], ["N", 0.1667, 0.1667, 0.4763], ["N", 0.3333, 0.5, 0.4763], ["N", 0.5, 0.8333, 0.4763], ["N", 0.5, 0.3333, 0.4763], ["N", 0.6667, 0.6667, 0.4763], ["N", 0.8333, 1.0, 0.4763], ["N", 0.6667, 0.1667, 0.4763], ["N", 0.8333, 0.5, 0.4763], ["N", 0.0, 0.8333, 0.4763], ["N", 1.0, 0.3333, 0.4763], ["Ga", 0.1667, 0.6667, 0.4344], ["Ga", 0.3333, 1.0, 0.4344], ["Ga", 0.1667, 0.1667, 0.4344], ["Ga", 0.3333, 0.5, 0.4344], ["Ga", 0.5, 0.8333, 0.4344], ["Ga", 0.5, 0.3333, 0.4344], ["Ga", 0.6667, 0.6667, 0.4344], ["Ga", 0.8333, 1.0, 0.4344], ["Ga", 0.6667, 0.1667, 0.4344], ["Ga", 0.8333, 0.5, 0.4344], ["Ga", 0.0, 0.8333, 0.4344], ["Ga", 1.0, 0.3333, 0.4344], ["N", 0.0, 0.5, 0.4207], ["N", 0.1667, 0.8333, 0.4207], ["N", 0.0, 0.0, 0.4207], ["N", 0.1667, 0.3333, 0.4207], ["N", 0.3333, 0.6667, 0.4207], ["N", 0.3333, 0.1667, 0.4207], ["N", 0.5, 0.5, 0.4207], ["N", 0.6667, 0.8333, 0.4207], ["N", 0.5, 0.0, 0.4207], ["N", 0.6667, 0.3333, 0.4207], ["N", 0.8333, 0.6667, 0.4207], ["N", 0.8333, 0.1667, 0.4207], ["Ga", 0.0, 0.5, 0.3787], ["Ga", 0.1667, 0.8333, 0.3787], ["Ga", 0.0, 0.0, 0.3787], ["Ga", 0.1667, 0.3333, 0.3787], ["Ga", 0.3333, 0.6667, 0.3787], ["Ga", 0.3333, 0.1667, 0.3787], ["Ga", 0.5, 0.5, 0.3787], ["Ga", 0.6667, 0.8333, 0.3787], ["Ga", 0.5, 0.0, 0.3787], ["Ga", 0.6667, 0.3333, 0.3787], ["Ga", 0.8333, 0.6667, 0.3787], ["Ga", 0.8333, 0.1667, 0.3787], ["N", 0.1667, 0.6667, 0.365], ["N", 0.3333, 1.0, 0.365], ["N", 0.1667, 0.1667, 0.365], ["N", 0.3333, 0.5, 0.365], ["N", 0.5, 0.8333, 0.365], ["N", 0.5, 0.3333, 0.365], ["N", 0.6667, 0.6667, 0.365], ["N", 0.8333, 1.0, 0.365], ["N", 0.6667, 0.1667, 0.365], ["N", 0.8333, 0.5, 0.365], ["N", 0.0, 0.8333, 0.365], ["N", 1.0, 0.3333, 0.365], ["H", 0.3333, 1.0, 0.3431], ["H", 0.1667, 0.1667, 0.3431], ["H", 0.3333, 0.5, 0.3431], ["H", 0.5, 0.8333, 0.3431], ["H", 0.6667, 0.6667, 0.3431], ["H", 0.6667, 0.1667, 0.3431], ["H", 0.8333, 0.5, 0.3431], ["H", 0.0, 0.8333, 0.3431], ["H", 1.0, 0.3333, 0.3431], ["Ga", 0.9986, 0.5019, 0.0009], ["Ga", 0.1691, 0.8365, 0.0019], ["Ga", 0.9928, 0.9917, 0.003], ["Ga", 0.1738, 0.3344, 0.0019], ["Ga", 0.3246, 0.6601, 0.9976], ["Ga", 0.3283, 0.1682, 0.9995], ["Ga", 0.5031, 0.5169, 0.9993], ["Ga", 0.661, 0.8293, 0.0007], ["Ga", 0.4935, 0.9948, 0.9997], ["Ga", 0.6644, 0.3309, 0.9996], ["Ga", 0.8364, 0.6632, 0.9992], ["Ga", 0.8333, 0.1624, 0.9993], ["N", 0.1649, 0.6682, 0.0142], ["N", 0.3347, 0.0067, 0.0143], ["N", 0.1613, 0.1615, 0.0149], ["N", 0.335, 0.5045, 0.0148], ["N", 0.4927, 0.8274, 0.0129], ["N", 0.4975, 0.3394, 0.0109], ["N", 0.6758, 0.6706, 0.0146], ["N", 0.8278, 0.9967, 0.0146], ["N", 0.6642, 0.1618, 0.0124], ["N", 0.8307, 0.4941, 0.0146], ["N", 0.0003, 0.8276, 0.015], ["N", 0.0013, 0.3323, 0.0122], ["Ga", 0.167, 0.6669, 0.0557], ["Ga", 0.3338, 0.0013, 0.0559], ["Ga", 0.1663, 0.1659, 0.0562], ["Ga", 0.3343, 0.5017, 0.0559], ["Ga", 0.4984, 0.8319, 0.055], ["Ga", 0.4997, 0.3348, 0.0545], ["Ga", 0.6687, 0.6674, 0.0558], ["Ga", 0.8322, 0.9995, 0.056], ["Ga", 0.6663, 0.1658, 0.0549], ["Ga", 0.8331, 0.4998, 0.0557], ["Ga", 0.9996, 0.8314, 0.0561], ["Ga", 0.9999, 0.333, 0.0551], ["N", 0.0, 0.5, 0.0694], ["N", 0.1667, 0.8333, 0.0694], ["N", 0.0, 0.0, 0.0694], ["N", 0.1667, 0.3333, 0.0694], ["N", 0.3333, 0.6667, 0.0694], ["N", 0.3333, 0.1667, 0.0694], ["N", 0.5, 0.5, 0.0694], ["N", 0.6667, 0.8333, 0.0694], ["N", 0.5, 0.0, 0.0694], ["N", 0.6667, 0.3333, 0.0694], ["N", 0.8333, 0.6667, 0.0694], ["N", 0.8333, 0.1667, 0.0694], ["Ga", 0.0, 0.5, 0.1113], ["Ga", 0.1667, 0.8333, 0.1113], ["Ga", 0.0, 0.0, 0.1113], ["Ga", 0.1667, 0.3333, 0.1113], ["Ga", 0.3333, 0.6667, 0.1113], ["Ga", 0.3333, 0.1667, 0.1113], ["Ga", 0.5, 0.5, 0.1113], ["Ga", 0.6667, 0.8333, 0.1113], ["Ga", 0.5, 0.0, 0.1113], ["Ga", 0.6667, 0.3333, 0.1113], ["Ga", 0.8333, 0.6667, 0.1113], ["Ga", 0.8333, 0.1667, 0.1113], ["N", 0.1667, 0.6667, 0.1251], ["N", 0.3333, 1.0, 0.1251], ["N", 0.1667, 0.1667, 0.1251], ["N", 0.3333, 0.5, 0.1251], ["N", 0.5, 0.8333, 0.1251], ["N", 0.5, 0.3333, 0.1251], ["N", 0.6667, 0.6667, 0.1251], ["N", 0.8333, 1.0, 0.1251], ["N", 0.6667, 0.1667, 0.1251], ["N", 0.8333, 0.5, 0.1251], ["N", 0.0, 0.8333, 0.1251], ["N", 1.0, 0.3333, 0.1251], ["Ga", 0.1667, 0.6667, 0.167], ["Ga", 0.3333, 1.0, 0.167], ["Ga", 0.1667, 0.1667, 0.167], ["Ga", 0.3333, 0.5, 0.167], ["Ga", 0.5, 0.8333, 0.167], ["Ga", 0.5, 0.3333, 0.167], ["Ga", 0.6667, 0.6667, 0.167], ["Ga", 0.8333, 1.0, 0.167], ["Ga", 0.6667, 0.1667, 0.167], ["Ga", 0.8333, 0.5, 0.167], ["Ga", 0.0, 0.8333, 0.167], ["Ga", 1.0, 0.3333, 0.167], ["N", 0.0, 0.5, 0.1807], ["N", 0.1667, 0.8333, 0.1807], ["N", 0.0, 0.0, 0.1807], ["N", 0.1667, 0.3333, 0.1807], ["N", 0.3333, 0.6667, 0.1807], ["N", 0.3333, 0.1667, 0.1807], ["N", 0.5, 0.5, 0.1807], ["N", 0.6667, 0.8333, 0.1807], ["N", 0.5, 0.0, 0.1807], ["N", 0.6667, 0.3333, 0.1807], ["N", 0.8333, 0.6667, 0.1807], ["N", 0.8333, 0.1667, 0.1807], ["Ga", 0.0, 0.5, 0.2227], ["Ga", 0.1667, 0.8333, 0.2227], ["Ga", 0.0, 0.0, 0.2227], ["Ga", 0.1667, 0.3333, 0.2227], ["Ga", 0.3333, 0.6667, 0.2227], ["Ga", 0.3333, 0.1667, 0.2227], ["Ga", 0.5, 0.5, 0.2227], ["Ga", 0.6667, 0.8333, 0.2227], ["Ga", 0.5, 0.0, 0.2227], ["Ga", 0.6667, 0.3333, 0.2227], ["Ga", 0.8333, 0.6667, 0.2227], ["Ga", 0.8333, 0.1667, 0.2227], ["N", 0.1667, 0.6667, 0.2364], ["N", 0.3333, 1.0, 0.2364], ["N", 0.1667, 0.1667, 0.2364], ["N", 0.3333, 0.5, 0.2364], ["N", 0.5, 0.8333, 0.2364], ["N", 0.5, 0.3333, 0.2364], ["N", 0.6667, 0.6667, 0.2364], ["N", 0.8333, 1.0, 0.2364], ["N", 0.6667, 0.1667, 0.2364], ["N", 0.8333, 0.5, 0.2364], ["N", 0.0, 0.8333, 0.2364], ["N", 1.0, 0.3333, 0.2364], ["H", 0.3333, 1.0, 0.2583], ["H", 0.1667, 0.1667, 0.2583], ["H", 0.3333, 0.5, 0.2583], ["H", 0.5, 0.8333, 0.2583], ["H", 0.6667, 0.6667, 0.2583], ["H", 0.6667, 0.1667, 0.2583], ["H", 0.8333, 0.5, 0.2583], ["H", 0.0, 0.8333, 0.2583], ["H", 1.0, 0.3333, 0.2583], ["B", 0.6131, 0.7411, 0.9476], ["B", 0.9819, 0.9788, 0.6664], ["O", 0.1079, 0.4266, 0.9276], ["O", 0.6163, 0.3259, 0.6411], ["Hf", 0.9046, 0.5209, 0.6709], ["Hf", 0.9729, 0.235, 0.9152], ["B", 0.1928, 0.9727, 0.8218], ["B", 0.2196, 0.2302, 0.951], ["O", 0.6286, 0.8886, 0.8368], ["B", 0.8978, 0.322, 0.704], ["B", 0.9947, 0.9907, 0.7541], ["O", 0.0396, 0.2329, 0.878], ["B", 0.4029, 0.2087, 0.8155], ["B", 0.5624, 0.658, 0.6418], ["Hf", 0.7031, 0.4431, 0.7981], ["O", 0.3674, 0.2454, 0.7485], ["O", 0.663, 0.4447, 0.8398], ["O", 0.9404, 0.0323, 0.8313], ["O", 0.7101, 0.5123, 0.6722], ["O", 0.8433, 0.1356, 0.9595], ["O", 0.8534, 0.7943, 0.8189], ["B", 0.3323, 0.2607, 0.663], ["B", 0.5935, 0.3177, 0.8522], ["B", 0.4868, 0.7772, 0.7628], ["B", 0.941, 0.1497, 0.6908], ["O", 0.8865, 0.1964, 0.7121], ["O", 0.2801, 0.0143, 0.7318], ["O", 0.193, 0.8689, 0.6391], ["B", 0.3288, 0.9143, 0.9479], ["O", 0.4487, 0.9551, 0.9615], ["B", 0.2652, 0.4039, 0.8078], ["O", 0.4678, 0.8597, 0.8928], ["B", 0.255, 0.1145, 0.7418], ["N", 0.2826, 0.3756, 0.7779], ["O", 0.008, 0.7683, 0.8647], ["N", 0.4226, 0.6357, 0.6437], ["O", 0.9695, 0.9439, 0.9653], ["O", 0.6792, 0.8841, 0.9585], ["B", 0.7212, 0.157, 0.7965], ["O", 0.2425, 0.3431, 0.9656], ["B", 0.2073, 0.7062, 0.6841], ["O", 0.7435, 0.1189, 0.6401], ["O", 0.2218, 0.9596, 0.8496], ["O", 0.2808, 0.1499, 0.9593], ["O", 0.9069, 0.0354, 0.7655], ["B", 0.872, 0.8946, 0.8391], ["B", 0.4447, 0.5475, 0.8465], ["O", 0.7091, 0.2723, 0.7933], ["O", 0.2221, 0.6092, 0.6674], ["Hf", 0.384, 0.9247, 0.7203], ["O", 0.6777, 0.3278, 0.9605], ["B", 0.7707, 0.2895, 0.8782], ["N", 0.4576, 0.3785, 0.674], ["Hf", 0.9703, 0.2187, 0.8393], ["O", 0.2072, 0.2267, 0.6765], ["B", 0.352, 0.5785, 0.7267], ["O", 0.6127, 0.0278, 0.8002], ["O", 0.3122, 0.9197, 0.9187], ["Hf", 0.1024, 0.966, 0.9378], ["O", 0.541, 0.7879, 0.7901], ["O", 0.6771, 0.7828, 0.6386], ["O", 0.2257, 0.6973, 0.7145], ["O", 0.8407, 0.6154, 0.7106], ["O", 0.1969, 0.3562, 0.6376], ["B", 0.3689, 0.317, 0.7723], ["O", 0.0907, 0.8629, 0.807], ["O", 0.0785, 0.7067, 0.6779], ["O", 0.3329, 0.1783, 0.6413], ["N", 0.8328, 0.8512, 0.8684], ["B", 0.3379, 0.5912, 0.6692], ["O", 0.998, 0.5004, 0.9602], ["N", 0.5104, 0.6231, 0.8681], ["O", 0.7122, 0.5168, 0.7604], ["B", 0.1186, 0.5572, 0.7301], ["Hf", 0.8124, 0.4704, 0.9375], ["O", 0.9037, 0.6308, 0.7986], ["Hf", 0.6244, 0.8232, 0.8779], ["O", 0.8368, 0.6261, 0.9612], ["B", 0.1362, 0.2762, 0.6607], ["O", 0.5946, 0.5581, 0.7094], ["B", 0.7116, 0.5642, 0.6995], ["N", 0.6398, 0.7174, 0.9194], ["B", 0.0505, 0.7945, 0.6577], ["B", 0.5956, 0.8994, 0.8094], ["O", 0.7868, 0.3169, 0.6886], ["B", 0.7672, 0.0122, 0.9439], ["B", 0.1277, 0.5158, 0.9492], ["O", 0.4669, 0.2145, 0.8405], ["O", 0.1257, 0.0961, 0.7467], ["B", 0.584, 0.4292, 0.6555], ["O", 0.4593, 0.8769, 0.7529], ["O", 0.1409, 0.3634, 0.82], ["O", 0.9359, 0.6914, 0.64], ["O", 0.3861, 0.4706, 0.8241], ["O", 0.3204, 0.8549, 0.6777], ["O", 0.5361, 0.6488, 0.9684], ["O", 0.7034, 0.5261, 0.9086], ["B", 0.3468, 0.8573, 0.8954], ["O", 0.2504, 0.6102, 0.9611], ["O", 0.0389, 0.2889, 0.763], ["B", 0.1516, 0.8346, 0.8646], ["O", 0.0028, 0.4595, 0.7066], ["O", 0.5438, 0.0639, 0.6987], ["O", 0.7861, 0.0251, 0.9153], ["O", 0.0424, 0.5903, 0.7494], ["O", 0.1971, 0.8697, 0.9617], ["O", 0.9532, 0.8539, 0.7527], ["B", 0.9335, 0.8221, 0.8802], ["B", 0.3226, 0.9133, 0.6517], ["N", 0.3782, 0.5479, 0.6961], ["O", 0.4599, 0.6678, 0.7444], ["Hf", 0.9089, 0.6578, 0.7518], ["O", 0.93, 0.0222, 0.6895], ["O", 0.2316, 0.7884, 0.8773], ["O", 0.1224, 0.1664, 0.9292], ["O", 0.4498, 0.0002, 0.6396], ["O", 0.9819, 0.024, 0.6396], ["O", 0.98, 0.8522, 0.9081], ["O", 0.6437, 0.2829, 0.8759], ["O", 0.0095, 0.2508, 0.6704], ["O", 0.0303, 0.8904, 0.6731], ["O", 0.2761, 0.0979, 0.8077], ["Hf", 0.6305, 0.1646, 0.6633], ["B", 0.9506, 0.7633, 0.8099], ["O", 0.9344, 0.4383, 0.6382], ["B", 0.9388, 0.1662, 0.7733], ["N", 0.2107, 0.4974, 0.7394], ["B", 0.4702, 0.4892, 0.6935], ["B", 0.6644, 0.6152, 0.9124], ["O", 0.8398, 0.3255, 0.9048], ["O", 0.859, 0.1789, 0.7959], ["B", 0.1763, 0.3853, 0.7586], ["O", 0.5813, 0.5352, 0.6349], ["O", 0.825, 0.2585, 0.8549], ["O", 0.4632, 0.3176, 0.7949]]}, "definitions": "The barrier for holes is the channel's valence edge less the insulator's, and that for electrons is the insulator's conduction edge less the channel's. By our own rule, the glass's valence edge passes over one filled level for every 20 anions, which in oxides usually puts it 0.2 to 0.7 eV under the highest, and with nitrogen can put it further. Its conduction edge passes over up to as many empty levels that are spread over fewer than ten atoms.", "run_times": ["r²SCAN and HSE06 on the channel's crystal (4 atoms): 11 s on 16 vCPUs (Intel Xeon).", "melt, quench and vibrations of the glass with PET-MAD, 6 runs (126 atoms): 2,631 to 3,437 s each on 4 vCPUs (AMD EPYC).", "r²SCAN relaxation of the glass in the DFT code, 6 runs (126 atoms): 269 to 983 s each on 16 vCPUs (AMD EPYC, Intel Xeon).", "levels of the glass in the DFT code, once with HSE06 and twice with dielectric-dependent PBE0, 6 runs (126 atoms): 377 to 813 s each on 16 vCPUs (AMD EPYC, Intel Xeon).", "melt and quench of the insulator on the channel with PET-MAD, 10 runs (303 atoms): 735 to 3,627 s each on 16 vCPUs (AMD EPYC, Intel Xeon).", "r²SCAN relaxation of the stack in the DFT code, 10 runs (393 atoms): 541 to 1,406 s each on 16 vCPUs (AMD EPYC, Intel Xeon)."]}